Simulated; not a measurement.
{"formula": "SiB3", "space_group": "Imma", "property": "lattice thermal conductivity", "of": {"temperature_K": 300}, "method": {"name": "the phonons' Boltzmann equation with three-phonon, four-phonon and isotope scattering, and wave-like tunnelling between branches, on forces from r²SCAN", "program": "The DFT code, phono3py 4.13 and FourPhonon 1.3, with our own scripts for the force constants", "known_error": "Our test against measurement left out runs that failed such a check."}, "notes": ["Wavevectors q are in the reciprocal axes of the conventional cell.", "The remaining notes are on the crystal's structure and ground state.", "The gap in r²SCAN is typically 20 to 30% too narrow, by our tests."], "caution": "Some of these results are doubtful; see the notes after them.", "values": {"conductivity_W_per_m_K": null}, "structure": {"cell": {"a": 8.364, "b": 12.555, "c": 6.205}, "sites": [["Si", "8h", 0, 0.1546, 0.0025], ["Si", "8i", 0.2315, 0.25, 0.5637], ["B", "8h", 0, 0.0691, 0.7287], ["B", "8h", 0, 0.0744, 0.2764], ["B", "16j", 0.1107, 0.1126, 0.5027], ["B", "16j", 0.1749, 0.0016, 0.3447]], "relaxed_in": "r²SCAN", "starting_structure": "a calculated one from the Materials Project"}, "ground_state": {"method": "r²SCAN", "program": "dft", "energy_above_hull_meV_per_atom": 0, "magnetic_order": "none"}, "notes_on_the_results": {"notes": ["The conductivity isn't settled, since the mesh of phonons is too coarse for it.", "The solution itself came to 46.7 W/(m K), as a mean over directions. That and the figures below may be far off, and count as no values. The force constants were fitted to the forces in 46 randomly displaced supercells, with Born charges found by perturbation theory with r²SCAN.", "By direction, the solution came to 42.3 W/(m K) along a, 44.9 along b and 53.0 along c.", "The heat capacity is 2.15 MJ/(m³ K). In displacements as large as classical thermal motion's, the cubic forces are 13% of the harmonic ones. The strongest bonds set that figure, which says little of a loosely held atom. Over all the modes, most of which carry little heat, the phonons' widths are on average 0.3% of their frequencies. Four-phonon collisions make 4% of the scattering of those that carry the heat.", "Half of the heat is carried by phonons below 111 cm⁻¹, and nine tenths below 314, in a spectrum that reaches 1078 and whose widest gap runs from 988 to 1045. Half is carried by free paths of over 250 nm, in modes that hold 0.51% of the heat capacity. Half is carried by phonons that are faster than 6.6 km/s, and half by those that live longer than 37 ps. These medians follow whichever modes still carry the heat, so more scattering can raise them.", "By frequency, 41% of the heat is carried below 100 cm⁻¹, and from there, in steps of 50 cm⁻¹, the shares are 27, 12, 6, 3, 4 and 3%, with 4% above 400. By branch, counted from the lowest at each wavevector, the first 6 carry 30, 30, 19, 0, 0 and 1%, and the other 90 together 20%.", "These are the 8 modes with the largest shares of the heat on this mesh of 150 wavevectors, each with its number of equivalent wavevectors, its frequency, speed and lifetime, and their joint share: branch 2 at q = (1/5, 0, 0), ×2, 60 cm⁻¹, 7.3 km/s, 250 ps, 7.2%; branch 1 at q = (0, 0, 1/5), ×2, 77 cm⁻¹, 7.1 km/s, 170 ps, 7.0%; branch 1 at q = (0, 1/3, 0), ×2, 61 cm⁻¹, 6.6 km/s, 250 ps, 6.9%; branch 1 at q = (1/5, 1/3, 0), ×4, 84 cm⁻¹, 6.5 km/s, 130 ps, 5.9%; branch 2 at q = (0, 0, 1/5), ×2, 79 cm⁻¹, 6.8 km/s, 120 ps, 4.5%; branch 3 at q = (0, 1/3, 0), ×2, 110 cm⁻¹, 12 km/s, 47 ps, 4.3%; branch 3 at q = (0, 0, 1/5), ×2, 125 cm⁻¹, 9.9 km/s, 54 ps, 4.2%; branch 2 at q = (1/5, 1/3, 1/5), ×8, 116 cm⁻¹, 6.1 km/s, 41 ps, 3.2%. The modes nearest Γ also stand for the longer waves that the mesh misses, so their shares, and those of the lowest frequencies, depend on the mesh.", "It would be 5% higher without four-phonon scattering, 7% higher with one isotope of each element, and 1% lower by relaxation times, which treat every collision as resisting the flow. Tunnelling between modes gives 1% of it, or 0.41 W/(m K), which is left out of the shares of the heat above. Tunnelling isn't calculated again for any figure in grains, with one isotope or without four-phonon scattering. Our own correction for the longest sound waves, which phono3py's mesh samples poorly, gives 24% of the conductivity. In grains of 100 nm, whose walls scatter every phonon, it is 15.4 W/(m K), or 33% as much.", "A separate calculation of its harmonic spectrum, by frozen waves, found no imaginary mode at its own wavevectors."]}, "run_times": {"this_property": ["Drawing of randomly displaced supercells: 2 s on 4 vCPUs (AMD EPYC).", "r²SCAN single point, 5 runs: from 3 s (96 atoms, 18 k-points) to 5 s (160 atoms, 12 k-points) on one H100 GPU, summing to 19 s.", "r²SCAN single point, 38 runs: from 5 s (96 atoms, 4 k-points) to 42 s (160 atoms, 12 k-points) on 16 vCPUs, summing to 11 min.", "r²SCAN single point, 7 runs: from 49 s (128 atoms, 4 k-points) to 5.5 min (160 atoms, 2×2×2 k-mesh) on 4 vCPUs (Intel Xeon), summing to 17 min.", "r²SCAN DFPT permittivity and Born charges with their ground state (32 atoms, 72 k-points, 192-point k-mesh for the field's response in a reduced basis): 2.2 min on 16 vCPUs (AMD EPYC).", "phono3py and FourPhonon, phonon Boltzmann transport with three-phonon scattering and randomly sampled four-phonon processes, after a fit of force constants to given forces (32 atoms, 150 three-phonon q-points): 8.7 min on 16 vCPUs (AMD EPYC).", "Together these used 6.9 vCPU-hours and 19 s of an H100."]}}